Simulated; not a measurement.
{"formula": "Cs3Sb2I9", "space_group": "P-3m1", "property": "electric field gradients and quadrupole couplings", "method": {"name": "r²SCAN+rVV10", "program": "dft", "known_error": "In our tests on 74 crystals, 83 quadrupole couplings of various elements lay typically 10% from the measured ones, and within 25% four times in five, though small ones can be far off."}, "notes": ["The gradients are for atoms at rest. Vzz is the tensor's principal value of largest size. A coupling is the size of eQVzz/h, for the isotope's tabulated quadrupole moment Q (Stone, IAEA, INDC(NDS)-0833, 2021). A site's number counts its element's sites in the structure's order.", "Spin–orbit coupling is left out, which can move the gradients at and beside Sb and I. In our tests it moved some heavy elements' by next to nothing, and Bi's in Bi₂Se₃ by over half.", "The remaining notes are on the crystal's structure and ground state.", "The gap of a halide in r²SCAN+rVV10 is typically 25 to 35% too narrow, by our tests.", "With spin–orbit coupling a gap in r²SCAN+rVV10 is usually too narrow, so it needn't be nearer the real one than the gap without."], "structure": {"cell": {"a": 8.39, "c": 10.364}, "sites": [["Cs", "1a", 0, 0, 0], ["Cs", "2d", "1/3", "2/3", 0.3294], ["Sb", "2d", "1/3", "2/3", 0.8105], ["I", "3e", 0.5, 0, 0], ["I", "6i", 0.1656, 0.8344, 0.6614]], "relaxed_in": "r²SCAN+rVV10", "starting_structure": "a measured one from the Crystallography Open Database"}, "values": {"sites": {"Cs1": {"Vzz_1e21_V_per_m2": 0.56, "asymmetry": 0.0, "isotope": "133Cs", "quadrupole_coupling_size_MHz": 0.046, "highest_NQR_line_MHz": 0.01}, "Cs2": {"Vzz_1e21_V_per_m2": 0.023, "asymmetry": 0.0, "isotope": "133Cs", "quadrupole_coupling_size_MHz": 0.0019, "highest_NQR_line_MHz": 0.0004}, "Sb": {"Vzz_1e21_V_per_m2": -2.84, "asymmetry": 0.0, "isotope": "121Sb", "quadrupole_coupling_size_MHz": 37.3, "highest_NQR_line_MHz": 11.2}, "I1": {"Vzz_1e21_V_per_m2": 45.8, "asymmetry": 0.01, "Vzz_axis": "towards a neighbouring Sb", "isotope": "127I", "quadrupole_coupling_size_MHz": 762, "highest_NQR_line_MHz": 229}, "I2": {"Vzz_1e21_V_per_m2": 51.4, "asymmetry": 0.01, "Vzz_axis": "towards a neighbouring Sb", "isotope": "127I", "quadrupole_coupling_size_MHz": 855, "highest_NQR_line_MHz": 256}}}, "ground_state": {"method": "r²SCAN+rVV10", "program": "dft", "energy_above_hull_meV_per_atom": 0, "magnetic_order": "none"}, "notes_on_the_results": {"notes": ["By Löwdin's projections, I1's p orbital along the axis of Vzz holds 1.55 electrons, and the two across it 1.88 each on average; I2's p orbital along the axis of Vzz holds 1.50 electrons, and the two across it 1.87 each on average. These counts move charge from anions to cations, so they compare only between sites with like neighbours, and to about 0.03 electron. In our tests such counts followed large changes of a gradient, but not always those of about 10%."]}, "run_times": {"this_property": ["r²SCAN+rVV10 single point with electric field gradients (14 atoms, 100 k-points): 10 s on 16 vCPUs (AMD EPYC).", "r²SCAN+rVV10 single point (14 atoms, 100 k-points): 16 s on 16 vCPUs (AMD EPYC).", "Together these used 6.9 vCPU-minutes."]}}